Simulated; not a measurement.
{"formula": "Ba3Sn2Sb4", "space_group": "C2/m", "property": "electric field gradients and quadrupole couplings", "method": {"name": "r²SCAN+rVV10", "program": "dft", "known_error": "In our tests on 74 crystals, 83 quadrupole couplings of various elements lay typically 10% from the measured ones, and within 25% four times in five, though small ones can be far off."}, "notes": ["The gradients are for atoms at rest. Vzz is the tensor's principal value of largest size. A coupling is the size of eQVzz/h, for the isotope's tabulated quadrupole moment Q (Stone, IAEA, INDC(NDS)-0833, 2021). A site's number counts its element's sites in the structure's order.", "Spin–orbit coupling is left out, which can move the gradients at and beside Sn and Sb. In our tests it moved some heavy elements' by next to nothing, and Bi's in Bi₂Se₃ by over half."], "caution": "Some of these results are doubtful; see the notes after them.", "structure": {"cell": {"a": 16.934, "b": 4.951, "c": 8.103, "beta": 103.8}, "sites": [["Ba", "2a", 0, 0, 0], ["Ba", "4i", 0.1329, 0, 0.5608], ["Sn", "4i", 0.3389, 0, 0.9934], ["Sb", "4i", 0.2239, 0, 0.2102], ["Sb", "4i", 0.4955, 0, 0.3175]], "relaxed_in": "r²SCAN+rVV10", "starting_structure": "a calculated one from the Alexandria database"}, "values": {"sites": {"Ba1": {"Vzz_1e21_V_per_m2": 3.88, "asymmetry": 0.42, "isotope": "137Ba", "quadrupole_coupling_size_MHz": 22.1, "highest_NQR_line_MHz": 11.4}, "Ba2": {"Vzz_1e21_V_per_m2": -2.74, "asymmetry": 0.92, "isotope": "137Ba", "quadrupole_coupling_size_MHz": 15.6, "highest_NQR_line_MHz": 8.86}, "Sn": {"Vzz_1e21_V_per_m2": -8.22, "asymmetry": 0.25}, "Sb1": {"Vzz_1e21_V_per_m2": -8.78, "asymmetry": 0.78, "Vzz_axis": "at 67° to its shortest bond (to Sn)", "isotope": "121Sb", "quadrupole_coupling_size_MHz": 115, "highest_NQR_line_MHz": 31.6}, "Sb2": {"Vzz_1e21_V_per_m2": 37.4, "asymmetry": 0.4, "Vzz_axis": "at 12° to its shortest bond (to Sb)", "isotope": "121Sb", "quadrupole_coupling_size_MHz": 491, "highest_NQR_line_MHz": 143}}}, "ground_state": {"method": "r²SCAN+rVV10", "program": "dft", "energy_above_hull_meV_per_atom": 41, "magnetic_order": "none"}, "notes_on_the_results": {"notes": ["By Löwdin's projections, Sb1's p orbital along the axis of Vzz holds 1.27 electrons, and the two across it 1.18 each on average; Sb2's p orbital along the axis of Vzz holds 0.93 electrons, and the two across it 1.36 each on average. These counts move charge from anions to cations, so they compare only between sites with like neighbours, and to about 0.03 electron. In our tests such counts followed large changes of a gradient, but not always those of about 10%.", "At Ba1, Ba2 and Sn, a coarser mesh of k-points may change the gradient by up to a quarter, or by 0.04 × 10²¹ V/m² where it is small.", "Where the asymmetry is near 1, Vzz's sign and axis say little.", "The remaining notes are on the crystal's structure and ground state.", "Another structure of this formula, one built by analogy with a form of Ba₃Si₂As₄, in space group C2/c, lies 36 meV per atom below the crystal."]}, "run_times": {"this_property": ["r²SCAN+rVV10 single point with electric field gradients, 2 runs (9 atoms): 21 s (640 k-points) and 28 s (1,250 k-points) on 16 vCPUs (AMD EPYC).", "r²SCAN+rVV10 single point (9 atoms, 270 k-points): 25 s on 16 vCPUs (Intel Xeon).", "Together these used 20 vCPU-minutes."]}}